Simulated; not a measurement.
{"formula": "Nb2Ni3Se8", "space_group": "Pbam", "property": "band gap under pressure", "method": {"name": "r²SCAN, from cells of slightly less and more volume with the shape and atoms relaxed, at 0 K", "program": "dft", "known_error": "In our tests of r²SCAN on nine mostly stiff crystals without moments, the gap's dE/d ln V was on average 1.0 eV from the measured one and its dE/dP 7 meV per GPa, though a soft crystal's error per GPa can be many times that."}, "caution": "Some of these results are doubtful; see the notes after them.", "values": {"gap_slope_with_pressure_meV_per_GPa": -68.2, "gap_slope_with_log_volume_eV": 1.84, "least_direct_gap_slope_with_log_volume_eV": 0.64, "hydrostatic_bulk_modulus_GPa": 26.9}, "structure": {"cell": {"a": 10.81, "b": 14.938, "c": 3.476}, "sites": [["Ni", "2a", 0, 0, 0], ["Ni", "4g", 0.1498, 0.2706, 0], ["Nb", "4h", 0.1888, 0.8746, 0.5], ["Se", "4g", 0.0133, 0.8441, 0], ["Se", "4g", 0.2145, 1.002, 0], ["Se", "4h", 0.0753, 0.3628, 0.5], ["Se", "4h", 0.2309, 0.7076, 0.5]], "relaxed_in": "r²SCAN", "starting_structure": "a guess, made by putting other elements into another crystal's structure, and relaxing or resizing it with learned potentials"}, "ground_state": {"method": "r²SCAN", "program": "dft", "energy_above_hull_meV_per_atom": 0, "band_gap_eV": 0.4, "magnetic_order": "none"}, "notes_on_the_results": {"notes": ["With 1% less and more volume (steps of 0.01 in ln V), and the shape and atoms relaxed, the pressure changes by +0.27 and −0.26 GPa, which is a bulk modulus of 26.9 GPa. Each 1% of volume changes a by 0.61%, b by 0.28% and c by 0.11%.", "The r²SCAN gap changes by −18 meV when squeezed and by +18 meV when stretched, so dE/d ln V is 1.84 eV and dE/dP is −68.2 meV per GPa.", "The least direct gap changes by −6 meV when squeezed and by +6 meV when stretched, so its dE/d ln V is 0.64 eV and its dE/dP is −23.6 meV per GPa.", "A slope of under 1 eV in the volume is within the method's error, so even its sign is unsure.", "The remaining notes are on the crystal's structure and ground state.", "In r²SCAN, a gap as narrow as this crystal's is often half the real one, or less."]}, "run_times": {"this_property": ["r²SCAN relaxation in a fixed cell, 6 runs (26 atoms, 72 k-points): from 19 s (3 steps) to 85 s (6 steps) on 16 vCPUs, summing to 5.3 min.", "r²SCAN single point with band energies, 3 runs (26 atoms, 60 k-points): from 35 s (bands at 53 k-points) to 49 s (bands at 54 k-points) on 16 vCPUs (Intel Xeon), summing to 2.1 min.", "Together these used 2.0 vCPU-hours."]}}